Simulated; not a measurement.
{"formula": "LaCo2Si2", "space_group": "I4/mmm", "property": "shifts of the vibrations at Γ with pressure", "method": {"name": "harmonic modes at Γ, from force constants by displacements in r²SCAN, in cells with 2% less and more volume, with the shape and atoms relaxed, in the same magnetic order", "program": "The DFT code, with our own scripts for the modes and their slopes", "known_error": "In our only test on a metal, Sb, the slope was nearly twice the measured one, while in 14 insulators without moments, half of 62 measured slopes, all under 10 cm⁻¹ per GPa, were met within 0.4."}, "notes": ["A Grüneisen parameter is −d ln ν/d ln V, and a slope is that times the frequency over the bulk modulus, both at zero pressure and 0 K.", "In our tests, two codes' Grüneisen parameters differed by up to 0.15 for lines above 170 cm⁻¹, and mostly by up to 0.4 for those from 90 to 150, and none under 90 was compared. For a line near 90 cm⁻¹ that pressure softens fast, they were −5.9 and −4.4.", "In our tests on 20 non-magnetic metals in r²SCAN, 1.5 times the k-points along each axis changed the highest line's Grüneisen parameter by 3% or less in 18, and by 10 and 14% in the other two.", "The magnetic order lowers the symmetry, and so splits some lines. Their means are given.", "The k-points can move a metal's low modes far: in our tests a denser mesh raised one by half in one metal, and made a large imaginary one real in another.", "The remaining notes are on the crystal's structure and ground state.", "r²SCAN can give a metal moments that are too large, or that the real one lacks, and can choose the wrong order."], "caution": "Some of these results are doubtful; see the notes after them.", "structure": {"cell": {"a": 4.017, "c": 10.055}, "sites": [["La", "2a", 0, 0, 0], ["Co", "4d", 0, 0.5, 0.25], ["Si", "4e", 0, 0, 0.3578]], "relaxed_in": "r²SCAN", "starting_structure": "a calculated one from the Materials Project"}, "values": {"highest_mode_slope_cm-1_per_GPa": 3.4, "highest_mode_gruneisen_parameter": 0.96, "least_gruneisen_parameter_of_modes_from_50_cm-1": 0.91, "modes": [{"frequency_cm-1": 149, "symmetry": "Eu", "allowed_in": "infrared", "gruneisen_parameter": 2.0, "slope_cm-1_per_GPa": 2.8, "kinetic_energy_and_motion": "La 55%, Co 38%"}, {"frequency_cm-1": 153, "symmetry": "A2u", "allowed_in": "infrared", "gruneisen_parameter": 2.1, "slope_cm-1_per_GPa": 3.0, "kinetic_energy_and_motion": "La 55%, Co 35%"}, {"frequency_cm-1": 196, "symmetry": "Eg", "allowed_in": "Raman", "gruneisen_parameter": 1.21, "slope_cm-1_per_GPa": 2.2, "kinetic_energy_and_motion": "Co 77%, Si 23%"}, {"frequency_cm-1": 211, "symmetry": "B1g", "allowed_in": "Raman", "gruneisen_parameter": 1.12, "slope_cm-1_per_GPa": 2.2, "kinetic_energy_and_motion": "Co 100%"}, {"frequency_cm-1": 305, "symmetry": "A1g", "allowed_in": "Raman", "gruneisen_parameter": 1.4, "slope_cm-1_per_GPa": 4.0, "kinetic_energy_and_motion": "Si 100%"}, {"frequency_cm-1": 333, "symmetry": "A2u", "allowed_in": "infrared", "gruneisen_parameter": 1.08, "slope_cm-1_per_GPa": 3.4, "kinetic_energy_and_motion": "Si 72%, Co 27%; stretches Co–Si"}, {"frequency_cm-1": 367, "symmetry": "Eu", "allowed_in": "infrared", "gruneisen_parameter": 0.91, "slope_cm-1_per_GPa": 3.1, "kinetic_energy_and_motion": "Si 75%, Co 25%; stretches Co–Si"}, {"frequency_cm-1": 379, "symmetry": "Eg", "allowed_in": "Raman", "gruneisen_parameter": 0.96, "slope_cm-1_per_GPa": 3.4, "kinetic_energy_and_motion": "Si 77%, Co 23%; stretches Co–Si"}], "bulk_modulus_GPa": 106, "percent_change_of_axes_for_1_percent_of_volume": {"a": 0.24, "c": 0.52}}, "ground_state": {"method": "r²SCAN", "program": "dft", "energy_above_hull_meV_per_atom": 0, "magnetic_order": "antiferromagnetic"}, "notes_on_the_results": {"notes": ["If it's really a metal, free electrons largely hide the infrared lines.", "A separate calculation of its harmonic spectrum, by frozen waves, found no imaginary mode at its own wavevectors.", "The remaining notes are on the crystal's structure and ground state.", "In its magnetic order, a distortion strains the crystal by up to 1.3%, which is averaged out in the structure that is given."]}, "run_times": {"this_property": ["r²SCAN relaxation in a fixed cell, 8 runs (10 atoms, 560 k-points, spin-polarised): from 15 s (1 step) to 2.3 min (3 steps) on 16 vCPUs, summing to 4.8 min.", "r²SCAN finite-difference Γ-point phonons with their ground state, 3 runs (10 atoms, 560 k-points, spin-polarised): 12 to 13 min each on 16 vCPUs, summing to 38 min.", "Together these used 11 vCPU-hours."]}}